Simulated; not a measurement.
{"formula": "CeGdO2S", "space_group": "P3m1", "property": "magnetic ground state among collinear orders", "method": {"name": "r²SCAN", "program": "dft", "known_error": "On compounds of Ce, Yb and the actinides in our tests, it told rightly whether a magnet has a net moment or is an antiferromagnet in 29 of 41, and gave moments to 30 of 43 that have no magnetic order."}, "notes": ["The moments are spins alone, and a site's is that within a sphere whose radius is about 0.4 of its atom's shortest bond.", "r²SCAN leaves the 4f electron of trivalent Ce at the Fermi level, which can make an insulator a metal. A partly filled 4f shell has several states in r²SCAN, and a calculation can end in one that is up to 0.1 eV per atom above the lowest.", "Beside the open 4f shell of trivalent Ce, Eu or Yb, the gap in r²SCAN usually opens at the 4f levels, and was 4 to 8 times too narrow in our tests on five oxides.", "The moment on Ce is the spin alone, without the orbital moment, which opposes the spin and is usually larger."], "caution": "Some of these results are doubtful; see the notes after them.", "structure": {"cell": {"a": 3.926, "c": 6.774}, "sites": [["Ce", "1a", 0, 0, 0], ["Gd", "1b", "1/3", "2/3", 0.4369], ["O", "1a", 0, 0, 0.3541], ["O", "1b", "1/3", "2/3", 0.0969], ["S", "1c", "2/3", "1/3", 0.7125]], "relaxed_in": "r²SCAN", "starting_structure": "a calculated one from the Open Quantum Materials Database"}, "values": {"magnetic_order": "ferrimagnetic", "kind_of_order_is_decided_in_this_method": false, "net_moment_μB_per_formula_unit": 6.0, "magnetisation_T": 0.77, "site_moments_μB": {"Ce": -0.9, "Gd": 6.86}, "list_of_orders": [{"order": "the ground state's order (spins opposed in all of the Ce–Gd pairs at 3.73 Å, all at 4.44 Å and all at 5.92 Å)", "energy_meV_per_magnetic_atom": -2.4}, {"order": "spins opposed in 1/3 of the Ce–Gd pairs at 3.73 Å, 1/3 at 4.44 Å and all at 5.92 Å", "energy_meV_per_magnetic_atom": -2.0}, {"order": "spins opposed in 2/3 of the Ce–Gd pairs at 3.73 Å, 1/3 at 4.44 Å and all at 5.92 Å", "energy_meV_per_magnetic_atom": -2.0}, {"order": "spins opposed in 2/3 of the Ce–Gd pairs at 3.73 Å, 1/3 at 4.44 Å and 2/3 at 5.92 Å", "energy_meV_per_magnetic_atom": -1.8}, {"order": "parallel spins", "energy_meV_per_magnetic_atom": 0}]}, "ground_state": {"method": "r²SCAN", "program": "dft", "energy_above_hull_meV_per_atom": 10}, "notes_on_the_results": {"notes": ["By their coarse meshes of k-points, the list's energies can be several meV off.", "The magnetic order is undecided, since the lowest states are too close to rank with confidence. One of them has opposed spins and no net moment, and the values are for another. Spins are opposed in all of the Ce–Gd pairs at 3.73 Å and in none of the Ce–Ce pairs at 3.93 Å. The pairs that S bridges at over 140° are Ce–S–Gd at 5.92 Å (179°), all opposed.", "No state is clearly lower than this one, of those found from nine collinear starts. The list's distances and energies, per Ce or Gd atom, are from rougher runs with fewer k-points, on the structure relaxed from parallel spins. With the full k-points, and relaxed only where that promised a gain, this state lies 2.4 meV per Ce or Gd atom below parallel spins. Relaxing this order promised next to no gain, so its structure is the one to which the parallel start relaxed. The gap depends on the order: in r²SCAN and on the same k-points, another state, with opposed spins and no net moment, has a gap that is 0.13 eV wider. The list leaves out further states, from −1.7 up."]}}